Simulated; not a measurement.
{"formula": "FeSn3Se", "space_group": "Pm-3m", "property": "refractive index and optical absorption", "method": {"name": "r²SCAN by independent particles, moved to HSE06's gap, without excitons, local fields, phonons or spin–orbit coupling", "program": "dft", "known_error": "In our tests on 54 crystals with direct gaps over 1.2 eV, it missed the refractive index measured below the gap by 3% on average, while Abbe numbers were about a quarter too high, and absorption near the edge was often only half the measured."}, "notes": ["The onsets share the error of HSE06's gap. In our tests on eight compounds of Cr, Fe, Co or Ni without moments, HSE06's gap was always wider than the measured one, by 0.5 to 2.3 eV, about as much as it lay above plain r²SCAN's.", "The remaining notes are on the crystal's structure and ground state.", "r²SCAN puts the magnetic metals Cr, Fe and Co too low in energy beside many of their compounds, so this crystal's energy above the hull may be too high."], "caution": "Some of these results are doubtful; see the notes after them.", "values": {"refractive_index_at_long_wavelengths": 4.08, "electronic_permittivity": 16.6, "refractive_index_at_589_nm": 5.31, "abbe_number": null, "onset_of_direct_absorption_at_1_per_μm_eV": 1.38, "onset_above_band_gap_eV": 0.52, "onset_of_direct_absorption_at_10_per_μm_eV": 2.26, "direct_absorption_at_589_nm_per_μm": 5.8, "efficiency_of_an_ideal_solar_cell_0.5_μm_thick_by_direct_absorption_percent": 17.0}, "structure": {"cell": {"a": 4.885}, "sites": [["Fe", "1a", 0, 0, 0], ["Sn", "3d", 0.5, 0, 0], ["Se", "1b", 0.5, 0.5, 0.5]], "relaxed_in": "r²SCAN", "starting_structure": "a calculated one from the Alexandria database"}, "ground_state": {"method": "r²SCAN", "program": "dft", "energy_above_hull_meV_per_atom": 220, "magnetic_order": "none"}, "notes_on_the_results": {"notes": ["Every transition is moved up by 0.40 eV, which makes the least direct gap 1.37 eV, as in HSE06. The band gap in HSE06 is 0.85 eV, and without phonons nothing is absorbed between the two.", "The transition across r²SCAN's least direct gap, at Γ, is allowed: its Kane energy 2|p|²/m is 1.22 eV, as a mean over polarisations. Several states lie at each end, and the Kane energy is summed over those at one end.", "Up to 8 eV, the mean ε₂, smoothed by 0.1 eV, has a peak of 35 at 3.2 eV.", "Light of 589 nm lies above the direct gap, so the index there is the real part of a complex one, which we haven't tested and which can change fast with the wavelength. The index rises by 1.1758 from 656 to 486 nm, for an Abbe number of 3.7, which doesn't count, since the crystal absorbs at or near those wavelengths.", "Sunlight (AM1.5G) offers 52.3 mA/cm² above the band gap of 0.85 eV, of which a film 500 nm thick on a mirror, with no reflection at its front, absorbs 33.4 by direct transitions. With only the radiative loss of a perfect absorber with that gap, a film's efficiency would be 17.0%. With so indirect a gap a real film also absorbs with a phonon's help, as silicon does, and could be far more efficient.", "The remaining notes are on the crystal's structure and ground state.", "At its size, the gap in r²SCAN is typically 20 to 40% too narrow, by our tests, and can be under half the real one."]}, "run_times": {"this_property": ["HSE06 single point with band energies (5 atoms, 128 k-points, bands at 3 k-points): 20 s on 16 vCPUs (Intel Xeon).", "HSE06 single point (5 atoms, 128 k-points): 16 s on 16 vCPUs (Intel Xeon).", "r²SCAN single point with independent-particle optics (5 atoms, 7×7×7 k-mesh, 65 bands, k·p interpolation between the k-points): 27 s on 4 vCPUs (Intel Xeon).", "r²SCAN single point with independent-particle optics (5 atoms, 7×7×7 k-mesh, 1 k-point for the optics, 14 empty bands): 6 s on 4 vCPUs (Intel Xeon).", "Together these used 12 vCPU-minutes."]}}